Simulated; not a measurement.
{"formula": "V6C2N", "space_group": "P-31m", "property": "surface energy and work function", "of": {"face": "(0 0 0 1)", "termination": "half a plane of N, with 3 V at 1.08 Å beneath it as cut"}, "method": {"name": "r²SCAN on a slab", "program": "dft", "known_error": "In our r²SCAN tests, work functions were 0.2 eV too low on average and up to 0.7 (37 faces of 16 crystals), and five elements' mean surface energies within 21% of measurement; compounds' are untested."}, "notes": ["The surface stress is rough: in our test on one face of a metal, it went from 0.8 to 1.9 N/m with the mesh and the thickness.", "The cut leaves half of one plane on each side, and a face that ends in a whole plane can have very different values.", "The cut breaks 42.2 V–V (2.68 to 2.74 Å) and 14.1 V–N (2.00 Å) bonds per nm², for the two new faces together.", "The slab is bare and stoichiometric. A learned potential (PET-OMat) chose its cut and starting positions, from which r²SCAN relaxed it. A reconstruction may have been missed, and no other thickness was tried."], "values": {"surface_energy_J_per_m2": 3.44, "work_function_eV": 4.84, "tensile_surface_stress_averaged_over_directions_N_per_m": 1.0, "outer_atoms_move_out_from_slab_middle_A": {"N": -0.23}}, "structure": {"cell": {"a": 4.961, "c": 4.477}, "sites": [["V", "6k", 0.3403, 0, 0.2589], ["C", "2c", "1/3", "2/3", 0], ["N", "1b", 0, 0, 0.5]], "relaxed_in": "r²SCAN", "starting_structure": "a calculated one, made by putting other elements into a structure from the Materials Project or the Crystallography Open Database and relaxing it with the learned potential PET-OMat", "slab": {"atoms": 54, "thickness_A": 13.4, "surface_cell": {"a": 4.96, "b": 8.59, "gamma": 90.0}}}, "ground_state": {"method": "r²SCAN", "program": "dft", "energy_above_hull_meV_per_atom": 0, "magnetic_order": "none"}, "notes_on_the_results": {"notes": ["Another cut of this face gives 3.57 J/m², as the mean of its two sides."]}, "run_times": {"this_property": ["The learned potential PET-OMat, first guess at the structure, which DFT may not use (9 atoms): 8 s on 4 vCPUs (AMD EPYC).", "The learned potential PET-OMat, screening and relaxations of candidate slabs, 4 runs (at most 112 atoms): from 61 s (1 face) to 5.4 min (12 faces) on 16 vCPUs, summing to 8.9 min.", "r²SCAN relaxation in a fixed cell, 5 runs (cell with vacuum): from 17 s (27 atoms, 64 k-points, 6 steps) to 76 s (54 atoms, 40 k-points, 9 steps) on 16 vCPUs, summing to 4.0 min.", "r²SCAN single point, 9 runs: from 14 s (27 atoms, 121 k-points, cell with vacuum) to 2.1 min (36 atoms, 99 k-points, cell with vacuum) on 16 vCPUs, summing to 7.6 min.", "r²SCAN single point (9 atoms, 1,815 k-points): 29 s on 4 vCPUs (Intel Xeon).", "Together these used 5.5 vCPU-hours.", "These runs were for 5 cuts of its faces together."]}}